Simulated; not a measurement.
{"formula": "Cu2AsSeS2", "space_group": "Cmc2_1", "property": "relaxed structure and formation energy", "method": {"name": "r²SCAN", "program": "dft", "known_error": "On compounds other than oxides and halides in our tests, it missed measured formation enthalpies by 0.06 eV per atom and volumes by 1.6% on average. Its competing phases and elements may have used one too. Put on one zero, their energies agreed within 0.13 meV per atom in nine of ten, but about one magnetic run in fifty ended in another state."}, "notes": ["A learned potential took the relaxation's first steps, and DFT finished it. No distortion of lower symmetry was looked for, except any that an order of spins or orbitals brings, so the crystal may be unstable against one.", "The hull is built from a list of measured and predicted phases of these elements, in the same method. Most of those were relaxed by a learned potential and then loosely by DFT, which in a few left the potential's cell as it was.", "In our tests the cohesive energies of 22 transition metals missed by 0.4 eV per atom on average, and a compound carries its elements' errors in proportion.", "The states at the Fermi level are averaged over about 0.1 eV.", "Our list of phases has no other structure of this formula, so none was compared."], "values": {"formation_energy_eV_per_atom": -0.2, "energy_above_hull_meV_per_atom": 78, "cohesive_energy_eV_per_atom": 3.38, "band_gap_eV": 0.0, "states_at_fermi_level_per_eV_per_atom": 0.56, "unenhanced_sommerfeld_coefficient_mJ_per_K2_per_mol_of_atoms": 1.32, "density_g_per_cm3": 4.68, "volume_Å3_per_atom": 20.39, "magnetic_order": "none", "dimensions_of_bonding": 3, "is_polar": true, "nearest_neighbours_Å": {"Cu–S": 2.26, "As–S": 2.31, "As–Se": 2.38}, "neighbours": {"Cu": "3 S (1 at 2.26, 1 at 2.28 and 1 at 2.30 Å) and 1 Se at 2.39 Å [CuS₃Se tetrahedron, angles 100 to 121°]", "As": "2 S at 2.31 Å and 1 Se at 2.38 Å [AsS₂Se trigonal pyramid]", "Se": "1 As at 2.38 Å and 2 Cu at 2.39 Å", "S": "3 Cu (1 at 2.26, 1 at 2.28 and 1 at 2.30 Å) and 1 As at 2.31 Å"}, "shortest_distances_of_other_pairs_Å": {"Cu–Cu": 3.7}, "lowest_mixture_of_other_formulas": [{"formula": "Cu9As4S12", "space_group": "R3", "share_of_atoms": 0.694, "formation_energy_eV_per_atom": -0.323, "structure_is_by_analogy": true}, {"formula": "CuSe", "space_group": "P-3m1", "share_of_atoms": 0.167, "formation_energy_eV_per_atom": -0.203, "structure_is_from": "our own calculations"}, {"formula": "As2Se3", "space_group": "P2_1/c", "share_of_atoms": 0.139, "formation_energy_eV_per_atom": -0.141, "structure_is_from": "the Materials Project"}], "energy_above_that_mixture_meV_per_atom": 78}, "structure": {"cell": {"a": 10.994, "b": 7.298, "c": 6.098}, "sites": [["Cu", "8b", 0.1834, 0.1469, 0], ["As", "4a", 0, 0.2992, 0.4642], ["Se", "4a", 0, 0.2742, 0.8533], ["S", "8b", 0.1766, 0.1463, 0.3696]], "relaxed_in": "r²SCAN", "before_relaxation": {"source": "a calculated one from the Alexandria database", "space_group": "Cmc2_1", "cell": {"a": 11.128, "b": 7.284, "c": 6.184}, "sites": [["Cu", "8b", 0.1829, 0.1486, 0], ["As", "4a", 0, 0.3022, 0.4625], ["Se", "4a", 0, 0.279, 0.8533], ["S", "8b", 0.1765, 0.1467, 0.3678]]}}, "notes_on_the_results": {"notes": ["Through its 1 Se and 3 S, Cu shares corners with 7 Cu (Cu–S/Se–Cu 109 to 118°) and 4 As. Through its 1 Se and 2 S, As shares corners with 8 Cu.", "The formation energy is relative to fcc Cu, black As (not its usual form), trigonal Se and orthorhombic S₈.", "No lower state came from starting with parallel or opposed spins. The first, coarse run had moments, which died in the relaxation."]}, "run_times": {"relaxation_and_ground_state": ["The learned potential PET-MAD, first guess at the structure, which DFT may not use (12 atoms): 16 s on 4 vCPUs (AMD EPYC).", "r²SCAN single point, 5 runs (12 atoms): from 21 s (144 k-points, light settings) to 44 s (144 k-points, spin-polarised, light settings) on 4 vCPUs (AMD EPYC), summing to 2.9 min.", "r²SCAN single point, 6 runs: from 16 s (12 atoms, 144 k-points, spin-polarised, light settings) to 30 s (24 atoms, 72 k-points, spin-polarised, light settings) on 16 vCPUs (AMD EPYC), summing to 2.1 min.", "r²SCAN relaxation, 2 runs (12 atoms, 150 k-points, spin-polarised, 6 steps): 38 to 43 s each on 16 vCPUs (AMD EPYC).", "r²SCAN single point with band energies (12 atoms, 192 k-points, bands at 171 k-points): 30 s on 16 vCPUs (AMD EPYC).", "Together these used 76 vCPU-minutes."]}}